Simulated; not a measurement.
{"film": "PtSi", "face": "PtSi(011)", "precursor": "Pt(CH3)2(CO)2", "co_reactants": ["SiH2I2"], "about": "A calculated cycle of thermal atomic layer deposition (ALD), in growth on one face of the film itself, so it says nothing of nucleation on another material. Its values are calculated, and use a measurement only where they say so. The precursor and the process may never have been tried, and volatility wasn't calculated. * marks an adsorbed species, (g) a gas and (s) a solid. Formulas show which atoms are joined, and no multiple bonds.", "caveat": "In rev-vdW-DF2's tests of this slab with Cl, CO and an adatom, a finer k-mesh than the energies' moved an energy of adsorption by up to 0.02 eV (1.4%), and more held layers by 0.11 eV (9.7%), where the percentages are of those energies' mean size.", "series": ["Thermal ALD on PtSi(011) with SiH2I2, in which the metal's precursor changes", "Thermal ALD on PtSi(011) from Pt(CH3)2(CO)2, in which the co-reactant changes", "Thermal ALD from Pt(CH3)2(CO)2 and SiH2I2, in which the film or its face changes"], "conditions": "Pt(CH3)2(CO)2 at 10 Pa for 2 s, then SiH2I2 at 100 Pa for 10 s, each followed by 5 s in vacuum.", "method": {"slab": "The slab was cut from the crystal at rev-vdW-DF2's lattice (a = 5.657, b = 3.626, c = 5.967 Å), and is 8.2 Å thick, with its lowest 50% of atoms held and Si outermost. In rev-vdW-DF2 it had the lowest surface energy of 37 endings of 9 low-index faces that aren't polar, each in its smallest cell, at chemical potentials midway between those of the film's equilibria with its two neighbouring solids.", "dft": "Plane-wave PAW DFT in our DFT code. Each adsorbed fragment and each step was calculated alone on a slab about 11 to 14 Å wide. Learned potentials proposed poses and paths, and rev-vdW-DF2 gave the structures and the adsorbates' harmonic vibrations. r²SCAN+rVV10, optB88-vdW and RPBE are single points on those. optB88-vdW is close kin to rev-vdW-DF2, so their agreement shows little. RPBE has no dispersion, and can leave a molecule unbound on those structures, which acts as a false barrier to its landing, so its kinetics means little for bulky precursors.", "network": "The steps were listed by rule: the loss of each ligand, the scissions of small fragments, chosen transfers of H and of ligands, and the ways to volatile products. A step outside that list may be faster. A metal complex or silane that any of our cycles doses is taken only in the pose in which it lands, even where a step makes it on the face. Some have a form that is lower by 0.2 to about 2 eV, so such a step can be far too slow. No step here joins C* to C2*, which can matter. ", "rates": "Harmonic transition-state theory, on the adsorbates' own modes less a saddle's lowest, with those under 50 cm⁻¹ raised to that, and ideal gases with their full entropy. There's no tunnelling, and equivalent paths count once. Diffusion and a molecule's landing in its adsorbed state are assumed to have no barrier. An atom joins or leaves a solid, with no barrier, as a bare adatom. On a flat face a lone one usually lies well above the solid, so the last ligand may leave more easily at a real step or island. A metal atom can also do so with one of the face's O, as at a kink, and in a further run with one halogen. Either can give etching, which may or may not be real. Where DFT's layers of a compound film's own elements, or of Al or Zn, gather into islands, atoms also pass straight between those and the solids, which can speed etching as well as growth, though a step's values are a lone adatom's. Other atoms first have to leave theirs.", "simulation": "Our own mean-field rate equations, with 15 sites a nm² and nothing fitted to measurements, ran from the clean face for up to 100 cycles. Residues can go on building up for thousands, so even a growth that isn't marked as still changing may later fall, or stop. By-products never return, one with a metal, Si or B but no C or H leaves no faster than its vapour pressure in that functional allows (where it isn't also a reactant, and the calculated solids and 100 Pa of O2 can make it up; RPBE's is often many powers of ten above the others', and can give false etching), and the face keeps its structure. In a cycle, residues stay on top and block the face, and a solid that their chemical potentials favour is only noted. The precursor was also run by itself, on the steps that all its cycles on this face share, and once more with its metal's carbides, nitrides, oxides and phosphides free to grow and one atomic layer of the film within reach. Any carbon of its own can also become graphite, with no barrier, in a third such run, and in no other. In those three its own O, and its N except on a nitride, are crowded as its other fragments are. No other solid has a surface of its own, so the model can miss the growth of an oxide that ends a real window. The cycles ended sooner only where they repeated exactly, or were very slow to integrate. Any others are marked as still changing if their deposit varied by over 5% plus 0.005 atoms a nm² in the last 30, unless they swing. A swing's mean can depend on the time steps. The metal and each calculated compound of the film's two elements can grow, with no barrier to nucleation or to mixing, though a bare metal atom reaches a compound only through its pure solid, and one atomic layer of the earlier film can react in each cycle, or in the whole of a reactant's run by itself. Many windows rest on that depth. Pt2Si3 is left out, as it's unstable to PtSi and Si at 300 °C in all four functionals. Si or B that nothing takes up stays adsorbed, so its dose limits itself by assumption. Bare foreign adatoms that are under 1e-20 a site name no solid, unless the face also holds islands of them, or bare carbon chains.", "crowding": "A fragment's binding weakens as in DFT's layers of it, or of one with the same two or more atoms other than H, and steeply beyond the densest, which a small cell can make too sharp for a large ligand. Any other, and NH3, is raised by the layer's spreading pressure times its van der Waals footprint, and if it's volatile by at most its binding. Any attraction in DFT's layers is left out, unless single atoms gather into islands. A gas with a calculated vapour pressure counts as volatile above 1e-4 Pa, a sharp switch that can itself start or stop the growth. Only this cycle's own layers lend their curves, so another cycle on this face may crowd the same fragment differently. A molecule that may lie on top of the layer takes almost no room, so one that evaporates slowly can pile up past a layer. A metal complex's saddle is raised as its reactants are, and any other by the mean of its two sides. There are no hydrogen bonds between unlike species, so NH3 and H2O are hindered too much. In 5678 of our rev-vdW-DF2 calculations of a fragment or a saddle in a layer of another, made after this rule was chosen, the mean rise was 0.52 eV, and 0.80 eV by this rule, whose mean error was 0.50 eV (77% of the rises' mean size). 40% of those layers were of O, CO, Cl or F, and 75% on pure metals. A full layer can jam, since a step's products need their whole size in it, which can give a false lack of growth. Growth can be very sensitive to those sizes: making one residue 7% smaller cut one cycle's a hundredfold, and giving fragments that differ only in H their own sizes, in place of one, moved some onsets by over 200 K, in several functionals alike. The model also assumes that H crowds only H, that bare metal atoms crowd only each other, that a co-reactant's own O, N, halogen, Si, B, Al or Zn species crowd only each other (but for O beside a halide or oxide precursor), and that all the rest crowd each other. In DFT's layers those groups do crowd each other. The assumption stands in for a real layer's defects and for reactions on top of it, so the groups' amounts can add up to more than a real face holds. One further run has a single group."}, "checks_against_measurements": ["This model missed our pass mark against published processes (70% of each outcome right, and temperatures within 50 K, better than guessing their median and 75% in order). So did an earlier version, whose cases guided its changes. It ran at its own doses, on flat faces, and is fitted to no case, but wasn't built blind to any. Growth counted, self-limited or not, at any temperature that the paper tried, unless one foreign solid stayed favoured. The figures are rev-vdW-DF2's. Its new cases are too few for a pass. Of 6 processes that grew the metal, it grew it in 3, but all of those are just old cases with one more dose. In 6 that grew an oxide or a nitride, it grew no metal, but nothing else either. For 7 precursors, its temperatures of decomposition were a mean 219 K from the published ones (42% of the absolute temperature; +162 K with its sign), or 120 K (23%; +40 K) if their carbon can become graphite, against 85 K for guessing their median. Many of the published ones are only upper bounds, and one is disputed. On the old cases, which are no test of the changes, it grew the metal in 19 of the 24 that did (RPBE in 4, and rev-vdW-DF2 in 2 if every adsorbate crowds every other), and wrongly in 3 of the 11 that didn't. It was off by 78 K (16%; +58 K) in 18 lowest reported temperatures of growth, against 47 K for guessing, and by 267 K (50%; +255 K) in 8 of decomposition, or 126 K (24%; +37 K) with graphite, against 86 K. Temperatures outside 50 to 650 °C count as those ends, and without graphite 9 of the 15 precursors didn't decompose below 650 °C. Most of the processes that grew the metal burn the ligands of Ru, Rh or Ir, and none confirms the model's growth from a chloride, or of a silicide or an aluminide.", "Against the tabulated enthalpies of 26 whole reactions of 12 precursors (halides, carbonyls and RuO₄), for each molecule of precursor, the mean absolute error was 1.57 eV (47% of the mean size) in rev-vdW-DF2, 1.59 (47%) in r²SCAN+rVV10, 1.94 (57%) in optB88-vdW and 1.76 (52%) in RPBE. Every one was too far uphill in every method, so the methods' spread doesn't show this error. VASP repeated three of them in all but RPBE, and was a further 0.05 to 0.36 eV uphill (2% to 13% of the error). In rev-vdW-DF2, 93 differences between them of over 0.3 eV (5.1 on average) were 15% off, and 95% had the right sign. So rev-vdW-DF2 missed our pass mark (0.5 eV and 15%). For 3 that burn two precursors' ligands, the mean absolute error was 5.53 eV (8.9% of the mean size) in rev-vdW-DF2, 4.46 (7.1%) in r²SCAN+rVV10, 5.67 (9.1%) in optB88-vdW and 4.88 (7.8%) in RPBE. So rev-vdW-DF2 missed our pass mark (the same).", "Against 15 barriers of small molecules on Ru, Rh, Ir and NiAl, derived from measurements (three are those of functionals that match molecular beams, one of them RPBE), the mean absolute error was 0.41 eV (46% of the mean size) in rev-vdW-DF2, 0.50 (55%) in r²SCAN+rVV10, 0.35 (39%) in optB88-vdW and 0.16 (18%) in RPBE. On average rev-vdW-DF2 put the 7 from the gas 0.56 eV (77%) too low, the 5 splittings on the surface 0.29 eV (31%) too low and the 3 recombinations 0.28 eV (22%) too high. In rev-vdW-DF2, 29 differences between them of over 0.2 eV (0.87 on average) were 58% off, and 86% had the right sign. So rev-vdW-DF2 missed our pass mark (0.2 eV and 25%, with differences under 50% off and 85% right in sign). RPBE met it. Trends between faces are barely tested. No measured case had a halogen, a precursor or a large ligand, or was on Mo or a silicide.", "Against 9 binding energies of H, O and small molecules on Ru, Rh and Ir, derived from measurements, the mean absolute error was 0.33 eV (29% of the mean size) in rev-vdW-DF2, 0.49 (43%) in r²SCAN+rVV10, 0.33 (29%) in optB88-vdW and 0.29 (25%) in RPBE. In rev-vdW-DF2, all of them were too strong. RPBE's error is mostly that of NH₃ and two alkanes, which it binds too weakly or not at all. In rev-vdW-DF2, 7 differences between them of over 0.2 eV (0.61 on average) were 25% off, and 100% had the right sign. So rev-vdW-DF2 missed our pass mark (0.2 eV and 25%, with differences under 50% off and 85% right in sign). Trends between faces are barely tested. No measured case had a halogen, a precursor or a large ligand, or was on Mo or a compound."], "this_network": {"fragments": 71, "steps": {"with a saddle": 106, "with no saddle on their lowest proposed path": 2, "with an estimated top": 3, "dropped, since a fragment of theirs falls apart by itself": 2, "left out for want of a value": 1}, "layers": 15, "left_out": ["SiI* + H* → HI* + Si*"]}, "how_steps_are_given": "Each functional's list is the reaction energy and the barrier (electronic, in eV), and log10 of the rate constant per second at 200, 300 and 400 °C. All are for the bare face, and count from reactants that lie apart, so crowding changes them. A rate is the constant times each reactant's coverage, and a landing's is for one site at its dose's pressure. The bonds and the prefactor are rev-vdW-DF2's, and the prefactor goes with the electronic barrier at 300 °C. The lists of fastest steps rank only scissions, chosen transfers and desorption, and not additions or most other reverse steps, which may be faster.", "cycle": {"simulation": "rev-vdW-DF2's at 275 °C", "outcome": "unlimited growth, off the film's composition, with solid C favoured", "its last cycle's balance for each Pt atom, to two figures, without traces but with side reactions, which an endless supply of gas can make huge": "Pt(CH3)2(CO)2(g) + 0.068 SiH2I2(g) → 0.061 Pt2Si(s) + 0.86 Pt(s) + 0.21 C2H4(g) + 2 CO(g) + 0.25 H2(g) + 0.062 I2(g) + 1.5 CH3(g)", "doubt": "For its gases to leave at 275 °C, the model's crowding has to weaken their binding: CH3's by at least 1.0 eV. On a real face they may stay, or react in another way.", "route": "One closed route along that cycle's net flows, for one unit of Pt. Others run beside it, so its net reaction needn't be the balance. On balance this route takes up no SiH2I2.", "net": {"reaction": "Pt(CH3)2(CO)2(g) → Pt(s) + 2 CO(g) + 2 CH3(g)", "electronic energy, and free energy at 200, 300 and 400 °C with each gas at 1 bar, in eV": {"rev-vdW-DF2": [4.14, 1.83, 1.42, 1.01], "r²SCAN+rVV10": [3.83, 1.52, 1.11, 0.7], "optB88-vdW": [4.02, 1.71, 1.3, 0.89], "RPBE": [4.05, 1.74, 1.33, 0.92]}, "agreement": "The functionals agree on the sign at 300 °C, where they differ by up to 0.31 eV, or 24% of its mean size.", "by_other_methods": {"about": "Enthalpy at 298 K, partly from measurement. The gases and the solid's free atoms are in each method, in Gaussians, with rev-vdW-DF2's vibrations. The atoms condense by their elements' measured enthalpies of sublimation (CRC Handbook, 2000), and a compound forms from its elements in rev-vdW-DF2. It has no spin–orbit coupling, whose lowering of a heavy atom would put deposition further downhill. No rate or simulation uses it. Against the tabulated enthalpies of 12 reductions of gaseous halides and oxides by H₂, the mean absolute error was 0.46 eV (20% of the mean size) in ωB97M-V, 0.55 (23%) in ωB97M(2) and 0.35 (15%) in CCSD(T). So ωB97M-V missed our pass mark (0.5 eV and 15%). On the 26 reactions by which the slabs' methods were checked, the mean absolute error was 0.72 eV (21% of the mean size) in ωB97M-V, 0.85 (25%) in ωB97M(2) and 0.32 (9.4%) in CCSD(T). On the 3 that burn ligands, the mean absolute error was 1.68 eV (2.7% of the mean size) in ωB97M-V, 1.68 (2.7%) in ωB97M(2) and 0.32 (2.1%) in CCSD(T) (on the 1 that gave a value). No scored case had Rh or Ir.", "enthalpy_at_25_°C_eV": {"CCSD(T)": 3.12, "ωB97M-V": 2.81, "ωB97M(2)": 3.36}}}, "doses": [{"dose": "Pt(CH3)2(CO)2", "sum": "Pt(CH3)2(CO)2(g) → Pt(s) + 2 CO(g) + 2 CH3(g)", "steps": [{"step": "Pt(CH3)2(CO)2(g) → Pt(CH3)2(CO)2*", "rev-vdW-DF2": [-1.35, 0.0, 3.7, 3.6, 3.6], "r²SCAN+rVV10": [-1.64, 0.0, 3.7, 3.6, 3.6], "optB88-vdW": [-1.43, 0.0, 3.7, 3.6, 3.6], "RPBE": [-0.2, 0.0, 0.4, 0.3, 0.2]}, {"step": "Pt(CH3)2(CO)2* → Pt(CH3)(CO)2* + CH3*, with no saddle by assumption", "note": "Many starts of Pt(CH3)2(CO)2* fell apart as they relaxed on the learned potential PET-MAD, so the simulation lets it split and rejoin with no saddle, beside any path that has one. DFT didn't test that.", "reaction_energy_eV": {"rev-vdW-DF2": -1.43, "r²SCAN+rVV10": -1.62, "optB88-vdW": -1.37, "RPBE": -1.56}}, {"step": "Pt(CH3)(CO)2* → Pt(CO)2* + CH3*", "rev-vdW-DF2": [-1.66, 0.11, 11.9, 12.1, 12.2], "r²SCAN+rVV10": [-1.92, 0.06, 12.4, 12.5, 12.5], "optB88-vdW": [-1.59, 0.16, 11.3, 11.6, 11.8], "RPBE": [-1.69, 0.19, 11.1, 11.4, 11.6], "bonds_at_the_saddle": "Pt–C 2.31 Å", "log10_prefactor": 13.1}, {"step": "Pt(CO)2* → Pt(CO)* + CO*", "rev-vdW-DF2": [0.31, 0.62, 5.8, 6.9, 7.7], "r²SCAN+rVV10": [0.28, 0.75, 4.4, 5.8, 6.7], "optB88-vdW": [0.3, 0.6, 6.0, 7.1, 7.9], "RPBE": [0.2, 0.75, 4.4, 5.8, 6.7], "bonds_at_the_saddle": "Pt–C 2.75 Å", "log10_prefactor": 12.4}, {"step": "Pt(CO)* → Pt* + CO*", "rev-vdW-DF2": [1.42, 1.52, -3.3, -0.5, 1.4], "r²SCAN+rVV10": [1.51, 1.63, -4.5, -1.5, 0.6], "optB88-vdW": [1.4, 1.51, -3.3, -0.5, 1.4], "RPBE": [1.72, 1.84, -6.7, -3.4, -1.0], "bonds_at_the_saddle": "Pt–C 2.82 Å", "log10_prefactor": 12.8}, {"step": "CO* → CO(g)", "times": "2", "rev-vdW-DF2": [0.64, 0.64, 9.2, 10.2, 10.9], "r²SCAN+rVV10": [0.78, 0.78, 7.7, 9.0, 9.9], "optB88-vdW": [0.61, 0.61, 9.5, 10.5, 11.1], "RPBE": [0.34, 0.34, 12.4, 12.8, 13.1], "log10_prefactor": 15.9}, {"step": "CH3* → CH3(g)", "times": "2", "rev-vdW-DF2": [3.03, 3.03, -14.7, -9.3, -5.6], "r²SCAN+rVV10": [3.08, 3.08, -15.2, -9.8, -6.0], "optB88-vdW": [2.99, 2.99, -14.3, -9.0, -5.3], "RPBE": [2.65, 2.65, -10.7, -6.0, -2.8], "log10_prefactor": 17.3}, {"step": "Pt* → Pt(s)", "reaction_energy_eV": {"rev-vdW-DF2": -0.51, "r²SCAN+rVV10": -0.51, "optB88-vdW": -0.49, "RPBE": -0.42}}]}]}, "competing_reactions": {"fastest_steps_of_each_reactant_and_ligand": {"Pt(CH3)2(CO)2*": [{"step": "Pt(CH3)2(CO)2* → Pt(CH3)(CO)2* + CH3*, with no saddle by assumption", "values": "as above"}, {"step": "Pt(CH3)2(CO)2* → Pt(CH3)(CO)2* + CH3*", "rev-vdW-DF2": [-1.43, 0.29, 9.1, 9.6, 10.0], "r²SCAN+rVV10": [-1.62, 0.26, 9.5, 9.9, 10.3], "optB88-vdW": [-1.37, 0.35, 8.5, 9.1, 9.6], "RPBE": [-1.56, 0.44, 7.5, 8.3, 8.8], "bonds_at_the_saddle": "Pt–C 2.28 Å", "log10_prefactor": 12.2}, {"step": "Pt(CH3)2(CO)2* → Pt(CH3)2(CO)* + CO*", "rev-vdW-DF2": [0.02, 0.52, 7.6, 8.5, 9.2], "r²SCAN+rVV10": [-0.12, 0.4, 8.8, 9.5, 10.0], "optB88-vdW": [0.14, 0.61, 6.7, 7.8, 8.5], "RPBE": [-0.05, 0.62, 6.5, 7.6, 8.4], "bonds_at_the_saddle": "Pt–C 2.47 Å", "log10_prefactor": 13.1}, {"step": "Pt(CH3)2(CO)2* → Pt(CH3)2(CO)2(g)", "rev-vdW-DF2": [1.35, 1.35, 4.1, 6.4, 8.0], "r²SCAN+rVV10": [1.64, 1.64, 0.9, 3.8, 5.8], "optB88-vdW": [1.43, 1.43, 3.1, 5.6, 7.4], "RPBE": [0.2, 0.2, 13.0, 13.1, 13.1], "log10_prefactor": 18.2}], "SiH2I2*": [{"step": "SiH2I2* → SiH2I2(g)", "rev-vdW-DF2": [0.58, 0.58, 11.2, 12.1, 12.7], "r²SCAN+rVV10": [0.65, 0.65, 10.5, 11.5, 12.2], "optB88-vdW": [0.67, 0.67, 10.3, 11.3, 12.0], "RPBE": [-0.29, 0.0, 13.0, 13.1, 13.1], "log10_prefactor": 17.2}, {"step": "SiH2I2* → SiH2I* + I*", "rev-vdW-DF2": [-1.48, 0.1, 11.9, 12.0, 12.1], "r²SCAN+rVV10": [-1.73, 0.08, 12.0, 12.1, 12.2], "optB88-vdW": [-1.43, 0.15, 11.3, 11.5, 11.7], "RPBE": [-1.57, 0.14, 11.4, 11.6, 11.8], "bonds_at_the_saddle": "Si–I 2.72 Å", "log10_prefactor": 12.8}, {"step": "SiH2I2* → SiHI2* + H*", "rev-vdW-DF2": [-1.37, 0.34, 9.9, 10.3, 10.7], "r²SCAN+rVV10": [-1.63, 0.34, 9.8, 10.3, 10.6], "optB88-vdW": [-1.33, 0.46, 8.6, 9.3, 9.8], "RPBE": [-1.51, 0.47, 8.4, 9.1, 9.6], "bonds_at_the_saddle": "Si–H 1.76 Å", "log10_prefactor": 13.3}], "CH3*": [{"step": "CH3* → CH2* + H*", "rev-vdW-DF2": [0.87, 1.88, -6.5, -3.2, -0.9], "r²SCAN+rVV10": [0.83, 2.0, -7.8, -4.3, -1.8], "optB88-vdW": [0.9, 1.95, -7.2, -3.8, -1.4], "RPBE": [1.0, 2.07, -8.6, -4.9, -2.3], "bonds_at_the_saddle": "C–H 1.79 Å", "log10_prefactor": 13.3}, {"step": "CH3* → CH3(g)", "values": "as above"}], "CO*": [{"step": "CO* → CO(g)", "values": "as above"}, {"step": "CO* → C* + O*", "rev-vdW-DF2": [0.87, 2.24, -11.6, -7.5, -4.7], "r²SCAN+rVV10": [0.71, 2.41, -13.4, -9.0, -6.0], "optB88-vdW": [0.82, 2.19, -11.1, -7.1, -4.3], "RPBE": [1.08, 2.52, -14.6, -10.0, -6.7], "bonds_at_the_saddle": "C–O 2.20 Å", "log10_prefactor": 12.2}]}, "the_precursor_alone": {"about": "One dose and purge of the precursor on the clean face at 400 °C, in rev-vdW-DF2's simulation.", "gases_given_off_less_taken_up_per_nm2": {"CO(g)": 21, "Pt(CH3)2(CO)2(g)": -10, "C2H4(g)": 6.4, "H2(g)": 6.2, "CH3(g)": 3.8, "CH4(g)": 0.091, "C2H2(g)": 0.0059}, "left_on_each_nm2": {"CH3*": 4.2, "Pt*": 2.9, "H*": 0.19}, "one_of_its_routes": "Pt(CH3)2(CO)2(g) → Pt* + 2 CO(g) + 2 CH3(g)", "steps": [{"step": "Pt(CH3)2(CO)2(g) → Pt(CH3)2(CO)2*", "values": "as above"}, {"step": "Pt(CH3)2(CO)2* → Pt(CH3)(CO)2* + CH3*, with no saddle by assumption", "values": "as above"}, {"step": "Pt(CH3)(CO)2* → Pt(CO)2* + CH3*", "values": "as above"}, {"step": "Pt(CO)2* → Pt(CO)* + CO*", "values": "as above"}, {"step": "Pt(CO)* → Pt* + CO*", "values": "as above"}, {"step": "CO* → CO(g)", "times": "2", "values": "as above"}, {"step": "CH3* → CH3(g)", "times": "2", "values": "as above"}]}, "by_thermodynamics": {"about": "Each reactant's most favourable overall reaction by itself or with the film, whatever its rate, among the calculated solids and this network's gases, by rev-vdW-DF2's free energy at 300 °C.", "Pt(CH3)2(CO)2": {"reaction": "3 PtSi(s) + Pt(CH3)2(CO)2(g) → 2 Pt2Si(s) + SiO2(s) + 5/2 C(s) + 3/2 CH4(g)", "electronic energy, and free energy at 200, 300 and 400 °C with each gas at 1 bar, in eV": {"rev-vdW-DF2": [-7.84, -7.34, -7.24, -7.14], "r²SCAN+rVV10": [-8.69, -8.19, -8.09, -7.99], "optB88-vdW": [-8.12, -7.62, -7.52, -7.42], "RPBE": [-6.41, -5.91, -5.82, -5.71]}, "agreement": "The functionals agree on the sign at 300 °C, where they differ by up to 2.27 eV, or 32% of its mean size."}, "SiH2I2": {"reaction": "SiH2I2(g) → 1/2 Si(s) + 1/2 SiI4(g) + H2(g)", "electronic energy, and free energy at 200, 300 and 400 °C with each gas at 1 bar, in eV": {"rev-vdW-DF2": [-0.11, -0.29, -0.32, -0.35], "r²SCAN+rVV10": [-0.06, -0.24, -0.27, -0.3], "optB88-vdW": [-0.1, -0.27, -0.3, -0.34], "RPBE": [0.06, -0.11, -0.14, -0.17]}, "agreement": "The functionals agree on the sign at 300 °C, where they differ by up to 0.18 eV, or 70% of its mean size."}}, "decomposition_in_the_gas": {"method": "Single points in Gaussian bases in our DFT code, on PBE0-D3(BJ) structures, for the single steps that a search with the learned potential OrbMol-v2 found likeliest. Saddles have transition-state theory's rates, and bonds that break without one a ceiling, from rejoining at every collision. The rates are for 10 Pa of the vapour in 100 Pa of N2, and are forward ones alone, so less is lost where the products rejoin. Surfaces, chains and routes of several steps aren't counted, and can be far faster. Against 5 measured rates of silanes' and aluminium alkyls' eliminations at high pressure, the rates were off by a mean factor of 18.1 in ωB97M-V, 19.8 in PBE0-D3(BJ) and 86.0 in r²SCAN-D4. As free-energy barriers, in ωB97M-V, 8 differences between them of over 0.2 eV (0.68 on average) were 29% off, and 100% had the right sign. So ωB97M-V missed our pass mark (tenfold, with differences under 50% off and 85% right in sign). No transition metal's rate was checked, nor the slowing at low pressure. These rates aren't in the simulation.", "Pt(CH3)2(CO)2": {"fastest_at_400_°C": "Pt(CH3)2(CO)2 → Pt(CH3)2(CO) + CO", "log10 of a ceiling on the calculated channels' forward rate per second at 200, 300 and 400 °C": {"ωB97M-V": [2.3, 4.1, 5.1], "PBE0-D3(BJ)": [1.0, 3.3, 4.6], "r²SCAN-D4": [0.5, 3.0, 4.4], "ωB97M(2)": [1.6, 3.6, 4.8], "CCSD(T)": [2.5, 4.2, 5.2]}}, "SiH2I2": {"fastest_at_400_°C": "SiH2I2 → SiHI + HI", "log10 of the calculated channels' forward rate per second at 200, 300 and 400 °C": {"ωB97M-V": [-13.2, -8.7, -5.7], "PBE0-D3(BJ)": [-14.2, -9.5, -6.2], "r²SCAN-D4": [-14.1, -9.3, -6.1], "ωB97M(2)": [-13.8, -9.3, -6.1], "CCSD(T)": [-13.5, -9.0, -5.8]}}}}, "simulated_growth": {"about": "Simulated every 25 °C. Growth is the metal's atoms a nm² in the last cycle, and counts from 0.15. It's unlimited, as in chemical vapour deposition, if it's over 30 or if a dose of the precursor by itself still deposits over a quarter as much after 200 to 1,900 s of it, on the shared steps, which lack any traps or routes that this cycle's add. That deposit may then still be changing, by tenfold or more. What one reactant deposits otherwise is named at about that share, and etching is a net loss of the metal. Such rates assume an endless supply of gas. Self-limited growth needn't be saturated, since the cycle may clear the residues that stop a reactant by itself. A window is where growth is self-limited, the metal's share of the deposit is within 9 at.% of the film's, the precursor doesn't go on depositing with its residues, and no foreign solid is named. One is named only if it's favoured at the end of every dose (in unlimited growth, of the precursor's), among the elements and the incomplete set of compounds, nearly all binary, that were calculated. The face also has to hold over one atom a nm² of each of its foreign elements, even if only in whole ligands, so a solid may be favoured within a window too. Of several, the one that gains most for each of its atoms is named, though another may be more stable. All four functionals put every checked deposition from a halide, a carbonyl or RuO4 too far uphill, by about half of its enthalpy's mean size, so a lack of growth, or etching, may be false even where they agree.", "doubt": "Any metal from the precursor by itself grows at this compound face's rates, though it would soon cover the face, so such growth may be false. The precursor's carbon has no sink in the model's main runs, so any that stays shuts the face, and limits the growth by assumption. A lack of deposition by the precursor alone, or a window's upper end, is therefore no sign that it's stable. In the other limit, if its carbon can also become graphite with no barrier, which may be too easy, the precursor alone first goes on depositing at 275 °C in rev-vdW-DF2. Only bare C atoms and chains become graphite, so any other fragments can jam the face, and delay that by over 100 K. Near or below the simulated amounts of Pt*, DFT's layers rebuild the face or react, so their saturation is unsure, and a real face may go on reacting.", "rev-vdW-DF2": {"outcomes": {"50 to 175 °C": "no growth of PtSi", "200 to 250 °C": "no growth of PtSi, with solid C favoured", "275 to 650 °C": "unlimited growth, off the film's composition, with solid C favoured"}, "°C": [100, 150, 200, 250, 300, 350, 400], "Pt in a cycle": [0, 0, 0.011, 0.016, 0.98, 3.0, 12], "Si in a cycle": [0, 0, 0.011, 0.0078, 0.053, 0.27, 1.2], "Pt from the precursor alone, with no sink for its carbon": [0, 0, 0.006, 0.072, 0.95, 2.9, 11], "Pt from the precursor alone, if its residues can form solids, and its carbon graphite, with no barrier": [0, 0, 0.006, 0.072, 0.95, 2.9, 11], "still_changing_in_the_last_cycle": "250 to 275 °C", "C left in broken ligands by its first dose": [0, 0, 0, 0, 0, 0, 0], "at_250_°C_where_the_cycles_give_no_growth": {"left_on_each_nm2": {"I*": 5.1, "CH3*": 4.9, "H*": 1.2, "Pt(CO)*": 0.19}, "most_limiting_step": "SiH2I2* → SiH2I* + I*, in the dose and purge of SiH2I2. Its barrier on the bare face is 0.10 eV. Made ten times faster both ways, it raises the growth a few cycles later from 0.016 to 0.046, the most of 27 tried that pile up no residue. Over the last 20 of 200 more cycles the mean growth is 0.046 with that haste, and 0.016 without."}}, "r²SCAN+rVV10": {"outcomes": {"50 to 200 °C": "no growth of PtSi", "225 to 250 °C": "no growth of PtSi, with solid C favoured", "275 to 650 °C": "unlimited growth, off the film's composition, with solid C favoured"}, "°C": [100, 150, 200, 250, 300, 350, 400], "Pt in a cycle": [0, 0, 0, 0, 2.5, 5.8, 14], "Si in a cycle": [0, 0, 0, 0, 0, 0.026, 0.13], "Pt from the precursor alone, with no sink for its carbon": [0, 0, 0, 0, 1.1, 5.6, 14], "Pt from the precursor alone, if its residues can form solids, and its carbon graphite, with no barrier": [0, 0, 0, 0, 1.1, 5.6, 14], "C left in broken ligands by its first dose": [0, 0, 0, 0, 0, 0, 0], "at_250_°C_where_the_cycles_give_no_growth": {"left_on_each_nm2": {"Pt(CO)*": 5.3, "Pt*": 5.2, "I*": 5.1, "H*": 4.5}, "most_limiting_step": "None was confirmed. Making SiH2I2* → SiHI2* + H* ten times faster both ways raises the growth a few cycles later from 0.0013 to 0.0033, the most of 21 tried that pile up no residue, but that gain fades. Over the last 20 of 200 more cycles the mean growth is 0.15 with that haste, and 0.15 without. No other step was followed so long."}}, "optB88-vdW": {"outcomes": {"50 to 200 °C": "no growth of PtSi", "225 to 250 °C": "no growth of PtSi, with solid C favoured", "275 to 650 °C": "unlimited growth, off the film's composition, with solid C favoured"}, "°C": [100, 150, 200, 250, 300, 350, 400], "Pt in a cycle": [0, 0, 0.012, 0.0093, 1.4, 3.9, 12], "Si in a cycle": [0, 0, 0.012, 0, 0.034, 0.19, 0.88], "Pt from the precursor alone, with no sink for its carbon": [0, 0, 0.007, 0.11, 1.3, 3.9, 11], "Pt from the precursor alone, if its residues can form solids, and its carbon graphite, with no barrier": [0, 0, 0.007, 0.11, 1.3, 3.9, 11], "earlier_cycles_that_did_grow_where_the_last_doesn't,_if_ten_or_more": {"250 °C": 10}, "C left in broken ligands by its first dose": [0, 0, 0, 0, 0, 0, 0], "at_250_°C_where_the_cycles_give_no_growth": {"left_on_each_nm2": {"I*": 5.1, "CH3*": 4.8, "Pt*": 4.1, "H*": 1.2}, "most_limiting_step": "None was confirmed. Making SiH2I2* → SiH2I* + I* ten times faster both ways raises the growth a few cycles later from 0.0093 to 0.032, the most of 29 tried that pile up no residue, but that gain fades. Over the last 20 of 200 more cycles the mean growth is 0.12 with that haste, and 0.12 without. No other step was followed so long."}}, "RPBE": {"outcomes": {"50 to 175 °C": "no growth of PtSi", "200 to 300 °C": "no growth of PtSi, with solid C favoured", "325 to 475 °C": "unlimited growth, off the film's composition, with solid C favoured", "500 to 650 °C": "unlimited growth, off the film's composition"}, "°C": [100, 150, 200, 250, 300, 350, 400], "Pt in a cycle": [0, 0, 0, 0, 0.058, 0.69, 1.9], "Si in a cycle": [0, 0, 0, 0, 0.0071, 0.0086, 0.027], "Pt from the precursor alone, with no sink for its carbon": [0, 0, 0, 0, 0.019, 0.33, 1.4], "Pt from the precursor alone, if its residues can form solids, and its carbon graphite, with no barrier": [0, 0, 0, 0, 0.019, 0.33, 1.4], "still_changing_in_the_last_cycle": "325 °C", "C left in broken ligands by its first dose": [0, 0, 0, 0, 0, 0, 0], "at_300_°C_where_the_cycles_give_no_growth": {"left_on_each_nm2": {"Pt(CO)*": 6.0, "I*": 3.2, "H*": 0.21}}}, "rev-vdW-DF2, if every adsorbate crowds every other": {"50 to 225 °C": "no growth of PtSi", "250 °C": "no growth of PtSi, with solid C favoured", "275 to 650 °C": "unlimited growth, off the film's composition, with solid C favoured"}, "rev-vdW-DF2, if a metal atom can join or leave the film with one halogen, as at a kink": {"50 to 175 °C": "no growth of PtSi", "200 to 250 °C": "no growth of PtSi, with solid C favoured", "275 to 650 °C": "unlimited growth, off the film's composition, with solid C favoured"}}, "one_simulated_cycle": {"about": "Cycle 100 of rev-vdW-DF2's simulation at 275 °C, on each nm². Only the largest amounts are given.", "doses": [{"dose": "Pt(CH3)2(CO)2", "gases_given_off_less_taken_up": {"CH3(g)": 0.47, "CO(g)": 0.45, "Pt(CH3)2(CO)2(g)": -0.31, "C2H4(g)": 0.064, "H2(g)": 0.026, "CH4(g)": 0.0066}, "left_after_its_purge": {"Pt*": 13, "I*": 5.1, "CH3*": 4.8, "H*": 0.98, "Pt(CO)*": 0.25}, "change_in_solids": {"Pt(s)": 0.15}}, {"dose": "SiH2I2", "gases_given_off_less_taken_up": {"CO(g)": 0.16, "H2(g)": 0.051, "SiH2I2(g)": -0.021, "I2(g)": 0.019, "CH4(g)": 0.0071}, "left_after_its_purge": {"Pt*": 13, "I*": 5.1, "CH3*": 4.8, "H*": 0.91, "Pt(CO)*": 0.085}, "change_in_solids": {"Pt(s)": 0.12}}]}, "simulated_window_up_to_400_°C": {"rev-vdW-DF2": "none", "r²SCAN+rVV10": "none", "optB88-vdW": "none", "RPBE": "none", "agreement": "No functional has one.", "rev-vdW-DF2, if every adsorbate crowds every other": "none", "rev-vdW-DF2, if the steps whose tops weren't found have no barrier": "none", "rev-vdW-DF2, if a metal atom can join or leave the film with one halogen, as at a kink": "none"}}